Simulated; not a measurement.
{"formula": "Pd3Pt3Ga2", "space_group": "Pmmm", "property": "electric field gradients and quadrupole couplings", "method": {"name": "r²SCAN", "program": "our DFT code", "known_error": "These runs use's own PAW data, which differ from the ground state's."}, "notes": ["The gradients are for atoms at rest. Vzz is the tensor's principal value of largest size. A coupling is the size of eQVzz/h, for the isotope's tabulated quadrupole moment Q (Stone, IAEA, INDC(NDS)-0833, 2021). A site's number counts its element's sites in the structure's order.", "Spin–orbit coupling is left out, which can move the gradients at and beside Pt. In our tests it moved some heavy elements' by next to nothing, and Bi's in Bi₂Se₃ by over half."], "caution": "Some of these results are doubtful; see the notes after them.", "values": {"sites": {"Pd1": {"Vzz_1e21_V_per_m2": -4.33, "asymmetry": 0.37, "isotope": "105Pd", "quadrupole_coupling_size_MHz": 69.2, "highest_NQR_line_MHz": 20.2}, "Pd2": {"Vzz_1e21_V_per_m2": -4.26, "asymmetry": 0.13, "isotope": "105Pd", "quadrupole_coupling_size_MHz": 68.1, "highest_NQR_line_MHz": 20.3}, "Pd3": {"Vzz_1e21_V_per_m2": -5.15, "asymmetry": 0.46, "isotope": "105Pd", "quadrupole_coupling_size_MHz": 82.2, "highest_NQR_line_MHz": 23.7}, "Pt1": {"Vzz_1e21_V_per_m2": -13.1, "asymmetry": 0.08, "Vzz_axis": "along b"}, "Pt2": {"Vzz_1e21_V_per_m2": -13.4, "asymmetry": 0.04, "Vzz_axis": "along c"}, "Ga": {"Vzz_1e21_V_per_m2": 0.53, "asymmetry": 0.68, "isotope": "69Ga", "quadrupole_coupling_size_MHz": 2.19, "highest_NQR_line_MHz": 1.18}}}, "structure": {"cell": {"a": 3.868, "b": 3.901, "c": 7.839}, "sites": [["Pd", "1a", 0, 0, 0], ["Pd", "1c", 0, 0, 0.5], ["Pd", "1f", 0.5, 0.5, 0], ["Pt", "1h", 0.5, 0.5, 0.5], ["Pt", "2s", 0.5, 0, 0.2499], ["Ga", "2r", 0, 0.5, 0.2482]], "relaxed_in": "r²SCAN", "starting_structure": "a calculated one from the Alexandria database"}, "ground_state": {"method": "r²SCAN", "program": "our DFT code", "energy_above_hull_meV_per_atom": 41, "magnetic_order": "none"}, "notes_on_the_results": {"notes": ["By Löwdin's projections in our DFT code, Pt1's d orbitals hold 8.98 electrons, and dxy + dx²−y² − (dxz + dyz)/2 − dz² is +0.03, with z along the axis of Vzz; Pt2's d orbitals hold 9.00 electrons, and dxy + dx²−y² − (dxz + dyz)/2 − dz² is +0.02, with z along the axis of Vzz. These counts move charge from anions to cations, so they compare only between sites with like neighbours, and to about 0.03 electron. A positive imbalance makes Vzz more positive, but uneven p orbitals, which aren't counted, often outweigh it.", "The gradient at Pd1, Pd2, Pd3, Pt1 and Pt2 is what is left of large parts that cancel. In our repeats of gradients over 0.3 × 10²¹ V/m² that passed our other checks, our DFT code's and VASP's sizes differed by over a quarter at 3 of 36 sites of Pd.", "At Pd1, Pd2, Pd3 and Ga, a coarser mesh of k-points may change the gradient by up to a quarter, or by 0.04 × 10²¹ V/m² where it is small.", "We haven't compared a gradient at Pt1 and Pt2 with measurement, so the known error doesn't cover it."]}, "run_times": {"this_property": ["Our DFT code, r²SCAN single point with electric field gradients (8 atoms, 3,328 k-points): 70 s on 4 vCPUs (Intel Xeon).", "Our DFT code, r²SCAN single point with electric field gradients on a coarser k-mesh as a check (8 atoms, 1,568 k-points): 1.8 min on 4 vCPUs (Intel Xeon).", "Our DFT code, r²SCAN single point (8 atoms, 800 k-points): 45 s on 4 vCPUs (AMD EPYC).", "Together these used 15 vCPU-minutes."]}}